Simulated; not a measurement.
{"formula": "NaCrSeS", "space_group": "R3m", "property": "lattice thermal conductivity", "of": {"temperature_K": 300}, "method": {"name": "the phonons' Boltzmann equation with three-phonon, four-phonon and isotope scattering but none by spins, and wave-like tunnelling between branches, on forces from r²SCAN", "program": "The DFT code, phono3py 4.13 and FourPhonon 1.3, with our own scripts for the force constants", "known_error": "In our test of r²SCAN near 300 K on 44 crystals that are bonded in three dimensions, it lay typically 13% above single crystals' measured values and 50% above polycrystals', and one in ten was off by a factor of 2. None of those was a metal or a magnet, or held hydrogen."}, "notes": ["Se and S are ordered here on sites with like surroundings, over which a real sample may mix them at random. The conductivity is the ordered model's. Scattering by disorder is left out, so the disordered alloy's may be several times lower, above all where it mixes unlike masses.", "The conductivity is a mean over directions, for the perfect lattice as it is at 0 K, whether or not that survives to this temperature.", "The force constants were fitted to the forces in 150 randomly displaced supercells, with Born charges found by perturbation theory with PBEsol+U, on the crystal as relaxed in that, with a U of 2.8 eV on Cr.", "The forces are those of the ferromagnetic state that was calculated, at 0 K. Heat that the spins carry is left out, and so is their scattering of phonons. That scattering would lower the lattice's part, above all where the spins are disordered. In our test at 300 K, MnF₂, MnO and MnTe, and NiO and Fe₂O₃ with a U, came out at 0.7 to 1.4 times their measured conductivities, but Cr₂O₃ at 3.4 times.", "The strongest bonds set the cubic forces' share, which says little of a loosely held atom.", "The carriers' medians are weighted by the heat that each mode carries, and that of the free path needn't be the product of the other two. These medians follow whichever modes still carry the heat, so more scattering can raise them.", "The carriers' speed along a direction is only its part that way, and the figures that name no direction are of the mean.", "Branches are counted from the lowest at each wavevector.", "The phonons' mesh has 3,969 wavevectors, and a listed mode's share of the heat is that of all its equivalent wavevectors together. The modes nearest Γ also stand for the longer waves that the mesh misses, so their shares, and those of the lowest frequencies, depend on the mesh.", "Tunnelling between branches is in the conductivity, and is left out of the shares of the heat and of the medians.", "The grains' walls are taken to scatter every phonon. The values by axis within one grain include tunnelling.", "The heat capacity and the diffusivity too are the vibrations' alone.", "Wavevectors q are in the reciprocal axes of the conventional cell.", "The remaining notes are on the crystal's structure and ground state.", "r²SCAN can choose the wrong magnetic order, or give one to a crystal that really has none."], "caution": "The crystal's structure or ground state is in some doubt; see the notes after the results.", "structure": {"cell": {"a": 3.666, "c": 19.843}, "sites": [["Na", "3a", 0, 0, 0], ["Cr", "3a", 0, 0, 0.4909], ["Se", "3a", 0, 0, 0.2284], ["S", "3a", 0, 0, 0.7606]], "relaxed_in": "r²SCAN", "starting_structure": "a calculated one from the Open Quantum Materials Database"}, "values": {"conductivity_W_per_m_K": 6.6, "conductivity_by_axis_W_per_m_K": {"a": 8.6, "b": 8.6, "c": 2.5}, "isotopically_pure_conductivity_W_per_m_K": 6.8, "conductivity_in_100_nm_grains_W_per_m_K": 5.1, "conductivity_by_axis_within_one_100_nm_grain_W_per_m_K": {"a": 6.8, "b": 6.8, "c": 1.6}, "frequency_below_which_heat_is_carried_in_100_nm_grains_cm-1": {"50%": 97, "90%": 181}, "percent_of_heat_by_the_lowest_three_branches_in_100_nm_grains": 84, "lattice_thermal_diffusivity_mm2_per_s": 3.3, "isochoric_heat_capacity_MJ_per_m3_K": 1.99, "heat_carriers": {"median_free_path_nm": 20, "median_speed_km_per_s": 2.6, "median_lifetime_ps": 7.3, "percent_of_heat_capacity_that_carries_half_the_heat": 4.1}, "heat_carriers_along_the_best_direction": {"median_speed_km_per_s": 2.0, "median_lifetime_ps": 7.2, "percent_of_heat_capacity_that_carries_half_the_heat": 2.7}, "heat_carriers_along_the_worst_direction": {"median_speed_km_per_s": 1.6, "median_lifetime_ps": 11, "percent_of_heat_capacity_that_carries_half_the_heat": 0.42}, "frequency_below_which_heat_is_carried_cm-1": {"50%": 89, "90%": 159}, "percent_of_heat_by_frequency_cm-1": {"0 to 25": 7, "25 to 50": 13, "50 to 75": 17, "75 to 100": 23, "100 to 125": 23, "125 to 150": 7, "150 to 175": 3, "175 to 200": 1, "200 to 225": 2, "over 225": 5}, "percent_of_heat_by_branch": {"1": 29, "2": 33, "3": 26, "4": 2, "5": 2, "6": 1, "7 to 12": 8}, "modes_that_carry_the_most_heat": [{"branch": 2, "at": "q = (1/21, 0, 1/3)", "equivalent_wavevectors": 6, "frequency_cm-1": 23, "speed_km_per_s": 3.1, "lifetime_ps": 110, "percent_of_heat": 2.2}, {"branch": 3, "at": "q = (1/21, 0, 0)", "equivalent_wavevectors": 6, "frequency_cm-1": 28, "speed_km_per_s": 5.7, "lifetime_ps": 29, "percent_of_heat": 2.0}, {"branch": 1, "at": "q = (0, 1/21, 1/3)", "equivalent_wavevectors": 6, "frequency_cm-1": 23, "speed_km_per_s": 3.1, "lifetime_ps": 86, "percent_of_heat": 1.8}, {"branch": 2, "at": "q = (1/21, 0, 0)", "equivalent_wavevectors": 6, "frequency_cm-1": 18, "speed_km_per_s": 3.6, "lifetime_ps": 46, "percent_of_heat": 1.3}, {"branch": 3, "at": "q = (0, 0, 1/3)", "equivalent_wavevectors": 2, "frequency_cm-1": 26, "speed_km_per_s": 4.6, "lifetime_ps": 62, "percent_of_heat": 1.2}, {"branch": 3, "at": "q = (2/21, 1/21, 0)", "equivalent_wavevectors": 12, "frequency_cm-1": 73, "speed_km_per_s": 5.2, "lifetime_ps": 13, "percent_of_heat": 1.0}, {"branch": 3, "at": "q = (1/21, 1/21, 0)", "equivalent_wavevectors": 6, "frequency_cm-1": 49, "speed_km_per_s": 5.5, "lifetime_ps": 18, "percent_of_heat": 0.9}, {"branch": 1, "at": "q = (1/21, 0, 1/3)", "equivalent_wavevectors": 6, "frequency_cm-1": 20, "speed_km_per_s": 2.7, "lifetime_ps": 54, "percent_of_heat": 0.8}], "heat_capacity_weighted_anharmonic_linewidth_percent_of_frequency": 1.2, "cubic_forces_at_classical_thermal_displacements_percent_of_harmonic": 18, "four_phonon_percent_of_heat_carrying_phonons_scattering": 10, "tunnelling_percent_of_conductivity": 1}, "ground_state": {"method": "r²SCAN", "program": "dft", "energy_above_hull_meV_per_atom": 7, "magnetic_order": "ferromagnetic", "kind_of_order_is_decided_in_this_method": false}, "notes_on_the_results": {"notes": ["The conductivity would be 17% higher without four-phonon scattering, and 4% lower in the relaxation-time approximation.", "Our own correction for the longest sound waves, which phono3py's mesh samples poorly, gives 5% of the conductivity.", "By the fitted force constants, the lowest optical mode at Γ is 136 cm⁻¹, moving the atoms mostly perpendicular to c, with 85% of its kinetic energy on Na and 11% on Se; and the lowest mode of the waves that double the cell, at q = (0, 0, 3/2), is 51 cm⁻¹, moving the atoms mostly perpendicular to c, with 49% of its kinetic energy on Se, 33% on Cr and 17% on S. A mode can be low because its atoms are heavy, so these shares needn't show which atom is held most loosely.", "A separate calculation of its harmonic spectrum, by frozen waves, found no imaginary mode at its own wavevectors.", "The remaining notes are on the crystal's structure and ground state.", "The magnetic order is undecided, since the lowest states are too close to rank with confidence.", "The gap depends on the order: in r²SCAN and on the same k-points, another state, with opposed spins and no net moment, has a gap that is 0.20 eV wider.", "Without a U, the gap in r²SCAN of a compound with moments on an open d shell can be several times too narrow."]}, "run_times": {"this_property": ["Drawing of randomly displaced supercells: 1 s on 4 vCPUs (Intel Xeon).", "r²SCAN single point, 102 runs (spin-polarised): from 12 s (24 atoms, 15 k-points) to 47 s (32 atoms, 18 k-points) on 16 vCPUs (Intel Xeon), summing to 36 min.", "r²SCAN single point, 52 runs (spin-polarised): from 20 s (16 atoms, 20 k-points) to 61 s (20 atoms, 18 k-points) on 4 vCPUs (Intel Xeon), summing to 36 min.", "PBEsol+U single point, 3 runs (4 atoms, spin-polarised): from 7 s (196 k-points) to 14 s (512 k-points) on 4 vCPUs (Intel Xeon), summing to 34 s.", "PBEsol+U relaxation (4 atoms, 256 k-points, spin-polarised, 5 steps): 16 s on 4 vCPUs (Intel Xeon).", "PBEsol+U single point with band energies, 4 runs (4 atoms, 500 k-points, spin-polarised): from 12 s (bands at 16 k-points) to 26 s (bands at 181 k-points) on 4 vCPUs (Intel Xeon), summing to 68 s.", "PBEsol+U DFPT permittivity and Born charges with their ground state (4 atoms, 338 k-points, further k-points of its own for the field's response, spin-polarised): 38 s on 4 vCPUs (Intel Xeon).", "phono3py and FourPhonon, phonon Boltzmann transport with three-phonon scattering and randomly sampled four-phonon processes, after a fit of force constants to given forces (4 atoms, 3,969 three-phonon q-points): 2.8 min on 16 vCPUs (AMD EPYC).", "Together these used 13 vCPU-hours."]}}